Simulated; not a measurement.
{"material": "amorphous Al₀.₆Sc₀.₄O₁.₅ on GaN", "family": "amorphous insulators on GaN and silicon carbide", "design": {"channel": "GaN", "host": "Al", "guest": "Sc", "share": 0.4, "nitrogen": 0}, "what": "one periodic stack of amorphous Al₀.₆Sc₀.₄O₁.₅ and GaN(0001), with two interfaces", "formula": "Al30Ga120Sc20H18N120O84", "method": "Quenched from the melt with the learned potential PET-MAD, and partly relaxed in r²SCAN with the channel's inner planes held. The barriers use this stack's line-up, HSE06 edges for the channel, and dielectric-dependent PBE0 edges for the vibrating glass. The channel is two mirrored halves, whose backs are capped with hydrogen and face each other across a gap.", "check_against_measurements": {"summary": "Barriers for holes were compared with 18 photoemission values from three groups, mostly of simple oxides on GaN. A change of insulator within one group's values was 0.63 eV off, against 1.03 eV for predicting no change, but among the metal oxides alone it was hardly better than predicting no change. Barriers for electrons failed the same check (1.6 eV off, no better than no change), and oxynitrides, the interface's own dipole and the other properties are unchecked.", "properties": {"barrier for holes": {"bar": "missed, with an error in a change of 0.63 eV, where 0.5 was allowed and predicting no change gives 1.03", "least_change_taken_as_resolved": "0.65 eV"}}, "failed": {"barrier for electrons": "an error in a change of 1.63 eV, against a bar of 0.50 and 1.60 for predicting no change"}}, "known_limit": "Against 12 measured cases on GaN and SiC, ten of this method's conduction edges were within about 0.8 eV, as often high as low. MgO's was about 3 eV too low, and that of an oxide of Al and Ti 1.5 eV too high. So a change in the barrier for electrons between insulators was no better than predicting none.", "caveats": ["By our own rule, a cell is partly crystallised if its cations' strongest Bragg peak is over half a perfect crystal's. Glassy ones have 0.15 to 0.4 of it, and some lie between.", "The hybrid's gaps of these glasses can miss those of real films by about 2 eV either way. Silica's is 9.9 eV against a measured 8.9 (Afanas'ev and Stesmans, 2000), and MgO's barriers on GaN are 2.3 eV for holes and 0.1 for electrons, against a measured 1.2 and 2.8 (Supardan and colleagues, 2019)."], "against_photoemission": "This very pair wasn't compared. In the check's Al₂O₃ on GaN, the insulator's conduction edge over the channel's valence edge is 0.13 eV above the median of 3 series of measurements (whose values span 0.8 eV), and the barrier for holes is within 0.1 eV of the median of 2 series of measurements (whose values span 0.8 eV). In the check's Al₀.₆₄Ti₀.₃₆O₁.₆₈ on GaN, the insulator's conduction edge over the channel's valence edge is 1.55 eV above one group's measured value, and the barrier for holes is 0.66 eV above one group's measured value. This design may miss by another amount.", "quench_ps": 13.8, "partly_crystallised": false, "strongest_bragg_peak_of_the_cations": 0.262, "barriers_ev": {"electrons": 2.255, "holes": 1.107}, "r2scan_gap_at_one_k_point_ev": 2.339, "largest_force_left_ev_angstrom": 0.087, "structure_from_learned_potential": {"lattice_angstrom": [[9.567, 5.524, 0.0], [-9.567, 5.524, 0.0], [0.0, 0.0, 46.049]], "sites_fractional": [["Ga", 0.9972, 0.4993, 0.6088], ["Ga", 0.1641, 0.8319, 0.6126], ["Ga", 0.0022, 0.0025, 0.6108], ["Ga", 0.1705, 0.3384, 0.607], ["Ga", 0.34, 0.6747, 0.6092], ["Ga", 0.3398, 0.17, 0.6085], ["Ga", 0.5017, 0.501, 0.6077], ["Ga", 0.6688, 0.834, 0.6088], ["Ga", 0.5027, 0.0005, 0.6091], ["Ga", 0.6674, 0.3295, 0.6085], ["Ga", 0.8313, 0.6615, 0.608], ["Ga", 0.833, 0.1657, 0.6084], ["N", 0.168, 0.6678, 0.5971], ["N", 0.3324, 0.9971, 0.5964], ["N", 0.1714, 0.1704, 0.5954], ["N", 0.3382, 0.5061, 0.5945], ["N", 0.5043, 0.8363, 0.5945], ["N", 0.5043, 0.3366, 0.5949], ["N", 0.6674, 0.6678, 0.5947], ["N", 0.8353, 0.9997, 0.5957], ["N", 0.6668, 0.1652, 0.5942], ["N", 0.8321, 0.4968, 0.5941], ["N", 0.9989, 0.8318, 0.5964], ["N", 0.0006, 0.3337, 0.5948], ["Ga", 0.1669, 0.6674, 0.5537], ["Ga", 0.3329, 0.9988, 0.5536], ["Ga", 0.1671, 0.1668, 0.553], ["Ga", 0.3342, 0.5012, 0.5524], ["Ga", 0.5008, 0.8339, 0.5526], ["Ga", 0.5007, 0.3337, 0.5526], ["Ga", 0.6669, 0.6671, 0.5525], ["Ga", 0.8339, 0.9999, 0.5532], ["Ga", 0.6666, 0.1663, 0.5525], ["Ga", 0.833, 0.4994, 0.5524], ["Ga", 0.0004, 0.8334, 0.5537], ["Ga", 0.9997, 0.3334, 0.5526], ["N", 0.0, 0.5, 0.539], ["N", 0.1667, 0.8333, 0.539], ["N", 0.0, 0.0, 0.539], ["N", 0.1667, 0.3333, 0.539], ["N", 0.3333, 0.6667, 0.539], ["N", 0.3333, 0.1667, 0.539], ["N", 0.5, 0.5, 0.539], ["N", 0.6667, 0.8333, 0.539], ["N", 0.5, 0.0, 0.539], ["N", 0.6667, 0.3333, 0.539], ["N", 0.8333, 0.6667, 0.539], ["N", 0.8333, 0.1667, 0.539], ["Ga", 0.0, 0.5, 0.4965], ["Ga", 0.1667, 0.8333, 0.4965], ["Ga", 0.0, 0.0, 0.4965], ["Ga", 0.1667, 0.3333, 0.4965], ["Ga", 0.3333, 0.6667, 0.4965], ["Ga", 0.3333, 0.1667, 0.4965], ["Ga", 0.5, 0.5, 0.4965], ["Ga", 0.6667, 0.8333, 0.4965], ["Ga", 0.5, 0.0, 0.4965], ["Ga", 0.6667, 0.3333, 0.4965], ["Ga", 0.8333, 0.6667, 0.4965], ["Ga", 0.8333, 0.1667, 0.4965], ["N", 0.1667, 0.6667, 0.4826], ["N", 0.3333, 1.0, 0.4826], ["N", 0.1667, 0.1667, 0.4826], ["N", 0.3333, 0.5, 0.4826], ["N", 0.5, 0.8333, 0.4826], ["N", 0.5, 0.3333, 0.4826], ["N", 0.6667, 0.6667, 0.4826], ["N", 0.8333, 1.0, 0.4826], ["N", 0.6667, 0.1667, 0.4826], ["N", 0.8333, 0.5, 0.4826], ["N", 0.0, 0.8333, 0.4826], ["N", 1.0, 0.3333, 0.4826], ["Ga", 0.1667, 0.6667, 0.4401], ["Ga", 0.3333, 1.0, 0.4401], ["Ga", 0.1667, 0.1667, 0.4401], ["Ga", 0.3333, 0.5, 0.4401], ["Ga", 0.5, 0.8333, 0.4401], ["Ga", 0.5, 0.3333, 0.4401], ["Ga", 0.6667, 0.6667, 0.4401], ["Ga", 0.8333, 1.0, 0.4401], ["Ga", 0.6667, 0.1667, 0.4401], ["Ga", 0.8333, 0.5, 0.4401], ["Ga", 0.0, 0.8333, 0.4401], ["Ga", 1.0, 0.3333, 0.4401], ["N", 0.0, 0.5, 0.4262], ["N", 0.1667, 0.8333, 0.4262], ["N", 0.0, 0.0, 0.4262], ["N", 0.1667, 0.3333, 0.4262], ["N", 0.3333, 0.6667, 0.4262], ["N", 0.3333, 0.1667, 0.4262], ["N", 0.5, 0.5, 0.4262], ["N", 0.6667, 0.8333, 0.4262], ["N", 0.5, 0.0, 0.4262], ["N", 0.6667, 0.3333, 0.4262], ["N", 0.8333, 0.6667, 0.4262], ["N", 0.8333, 0.1667, 0.4262], ["Ga", 0.0, 0.5, 0.3837], ["Ga", 0.1667, 0.8333, 0.3837], ["Ga", 0.0, 0.0, 0.3837], ["Ga", 0.1667, 0.3333, 0.3837], ["Ga", 0.3333, 0.6667, 0.3837], ["Ga", 0.3333, 0.1667, 0.3837], ["Ga", 0.5, 0.5, 0.3837], ["Ga", 0.6667, 0.8333, 0.3837], ["Ga", 0.5, 0.0, 0.3837], ["Ga", 0.6667, 0.3333, 0.3837], ["Ga", 0.8333, 0.6667, 0.3837], ["Ga", 0.8333, 0.1667, 0.3837], ["N", 0.1667, 0.6667, 0.3698], ["N", 0.3333, 1.0, 0.3698], ["N", 0.1667, 0.1667, 0.3698], ["N", 0.3333, 0.5, 0.3698], ["N", 0.5, 0.8333, 0.3698], ["N", 0.5, 0.3333, 0.3698], ["N", 0.6667, 0.6667, 0.3698], ["N", 0.8333, 1.0, 0.3698], ["N", 0.6667, 0.1667, 0.3698], ["N", 0.8333, 0.5, 0.3698], ["N", 0.0, 0.8333, 0.3698], ["N", 1.0, 0.3333, 0.3698], ["H", 0.3333, 1.0, 0.3476], ["H", 0.1667, 0.1667, 0.3476], ["H", 0.3333, 0.5, 0.3476], ["H", 0.5, 0.8333, 0.3476], ["H", 0.6667, 0.6667, 0.3476], ["H", 0.6667, 0.1667, 0.3476], ["H", 0.8333, 0.5, 0.3476], ["H", 0.0, 0.8333, 0.3476], ["H", 1.0, 0.3333, 0.3476], ["Ga", 0.0034, 0.4977, 0.0], ["Ga", 0.1694, 0.8321, 0.0015], ["Ga", 0.0034, 0.9957, 0.003], ["Ga", 0.1701, 0.333, 0.0018], ["Ga", 0.337, 0.6699, 0.0005], ["Ga", 0.337, 0.169, 0.002], ["Ga", 0.5045, 0.5006, 0.0008], ["Ga", 0.668, 0.8349, 0.0002], ["Ga", 0.4957, 0.9998, 0.9991], ["Ga", 0.6691, 0.3338, 0.9973], ["Ga", 0.8358, 0.6619, 0.0009], ["Ga", 0.8324, 0.1622, 0.9992], ["N", 0.1682, 0.6644, 0.0142], ["N", 0.3318, 0.0, 0.0151], ["N", 0.1678, 0.166, 0.0152], ["N", 0.3362, 0.5023, 0.0141], ["N", 0.5014, 0.8361, 0.014], ["N", 0.5073, 0.3364, 0.0146], ["N", 0.6712, 0.6684, 0.0134], ["N", 0.8357, 0.9983, 0.0143], ["N", 0.6665, 0.1653, 0.0121], ["N", 0.8358, 0.496, 0.0139], ["N", 0.0009, 0.8281, 0.015], ["N", 0.9997, 0.3293, 0.0134], ["Ga", 0.1667, 0.666, 0.0566], ["Ga", 0.3335, 0.0001, 0.0569], ["Ga", 0.1671, 0.1668, 0.0572], ["Ga", 0.334, 0.5007, 0.0566], ["Ga", 0.5002, 0.8341, 0.0563], ["Ga", 0.502, 0.3341, 0.0565], ["Ga", 0.6675, 0.6672, 0.0562], ["Ga", 0.8332, 0.9999, 0.0566], ["Ga", 0.6665, 0.1669, 0.0554], ["Ga", 0.8331, 0.4987, 0.0562], ["Ga", 0.0001, 0.8322, 0.0571], ["Ga", 0.9995, 0.3326, 0.0562], ["N", 0.0, 0.5, 0.0703], ["N", 0.1667, 0.8333, 0.0703], ["N", 0.0, 0.0, 0.0703], ["N", 0.1667, 0.3333, 0.0703], ["N", 0.3333, 0.6667, 0.0703], ["N", 0.3333, 0.1667, 0.0703], ["N", 0.5, 0.5, 0.0703], ["N", 0.6667, 0.8333, 0.0703], ["N", 0.5, 0.0, 0.0703], ["N", 0.6667, 0.3333, 0.0703], ["N", 0.8333, 0.6667, 0.0703], ["N", 0.8333, 0.1667, 0.0703], ["Ga", 0.0, 0.5, 0.1128], ["Ga", 0.1667, 0.8333, 0.1128], ["Ga", 0.0, 0.0, 0.1128], ["Ga", 0.1667, 0.3333, 0.1128], ["Ga", 0.3333, 0.6667, 0.1128], ["Ga", 0.3333, 0.1667, 0.1128], ["Ga", 0.5, 0.5, 0.1128], ["Ga", 0.6667, 0.8333, 0.1128], ["Ga", 0.5, 0.0, 0.1128], ["Ga", 0.6667, 0.3333, 0.1128], ["Ga", 0.8333, 0.6667, 0.1128], ["Ga", 0.8333, 0.1667, 0.1128], ["N", 0.1667, 0.6667, 0.1267], ["N", 0.3333, 1.0, 0.1267], ["N", 0.1667, 0.1667, 0.1267], ["N", 0.3333, 0.5, 0.1267], ["N", 0.5, 0.8333, 0.1267], ["N", 0.5, 0.3333, 0.1267], ["N", 0.6667, 0.6667, 0.1267], ["N", 0.8333, 1.0, 0.1267], ["N", 0.6667, 0.1667, 0.1267], ["N", 0.8333, 0.5, 0.1267], ["N", 0.0, 0.8333, 0.1267], ["N", 1.0, 0.3333, 0.1267], ["Ga", 0.1667, 0.6667, 0.1692], ["Ga", 0.3333, 1.0, 0.1692], ["Ga", 0.1667, 0.1667, 0.1692], ["Ga", 0.3333, 0.5, 0.1692], ["Ga", 0.5, 0.8333, 0.1692], ["Ga", 0.5, 0.3333, 0.1692], ["Ga", 0.6667, 0.6667, 0.1692], ["Ga", 0.8333, 1.0, 0.1692], ["Ga", 0.6667, 0.1667, 0.1692], ["Ga", 0.8333, 0.5, 0.1692], ["Ga", 0.0, 0.8333, 0.1692], ["Ga", 1.0, 0.3333, 0.1692], ["N", 0.0, 0.5, 0.1831], ["N", 0.1667, 0.8333, 0.1831], ["N", 0.0, 0.0, 0.1831], ["N", 0.1667, 0.3333, 0.1831], ["N", 0.3333, 0.6667, 0.1831], ["N", 0.3333, 0.1667, 0.1831], ["N", 0.5, 0.5, 0.1831], ["N", 0.6667, 0.8333, 0.1831], ["N", 0.5, 0.0, 0.1831], ["N", 0.6667, 0.3333, 0.1831], ["N", 0.8333, 0.6667, 0.1831], ["N", 0.8333, 0.1667, 0.1831], ["Ga", 0.0, 0.5, 0.2256], ["Ga", 0.1667, 0.8333, 0.2256], ["Ga", 0.0, 0.0, 0.2256], ["Ga", 0.1667, 0.3333, 0.2256], ["Ga", 0.3333, 0.6667, 0.2256], ["Ga", 0.3333, 0.1667, 0.2256], ["Ga", 0.5, 0.5, 0.2256], ["Ga", 0.6667, 0.8333, 0.2256], ["Ga", 0.5, 0.0, 0.2256], ["Ga", 0.6667, 0.3333, 0.2256], ["Ga", 0.8333, 0.6667, 0.2256], ["Ga", 0.8333, 0.1667, 0.2256], ["N", 0.1667, 0.6667, 0.2395], ["N", 0.3333, 1.0, 0.2395], ["N", 0.1667, 0.1667, 0.2395], ["N", 0.3333, 0.5, 0.2395], ["N", 0.5, 0.8333, 0.2395], ["N", 0.5, 0.3333, 0.2395], ["N", 0.6667, 0.6667, 0.2395], ["N", 0.8333, 1.0, 0.2395], ["N", 0.6667, 0.1667, 0.2395], ["N", 0.8333, 0.5, 0.2395], ["N", 0.0, 0.8333, 0.2395], ["N", 1.0, 0.3333, 0.2395], ["H", 0.3333, 1.0, 0.2617], ["H", 0.1667, 0.1667, 0.2617], ["H", 0.3333, 0.5, 0.2617], ["H", 0.5, 0.8333, 0.2617], ["H", 0.6667, 0.6667, 0.2617], ["H", 0.6667, 0.1667, 0.2617], ["H", 0.8333, 0.5, 0.2617], ["H", 0.0, 0.8333, 0.2617], ["H", 1.0, 0.3333, 0.2617], ["Al", 0.8086, 0.4732, 0.6678], ["Sc", 0.2876, 0.037, 0.8022], ["Al", 0.3179, 0.8428, 0.9414], ["O", 0.298, 0.3658, 0.749], ["O", 0.3186, 0.5011, 0.6986], ["O", 0.9592, 0.1206, 0.7871], ["O", 0.4691, 0.7574, 0.8113], ["O", 0.9828, 0.3216, 0.7461], ["O", 0.3059, 0.6223, 0.7556], ["O", 0.6961, 0.3943, 0.8512], ["O", 0.8642, 0.9917, 0.9164], ["O", 0.3836, 0.6946, 0.6494], ["O", 0.1038, 0.9599, 0.824], ["Al", 0.3475, 0.3522, 0.9453], ["Al", 0.4946, 0.2749, 0.6762], ["Al", 0.6357, 0.7583, 0.8042], ["Sc", 0.8095, 0.6427, 0.7782], ["O", 0.8476, 0.841, 0.7936], ["O", 0.7318, 0.4947, 0.7451], ["O", 0.5551, 0.1967, 0.8915], ["Sc", 0.2734, 0.3485, 0.886], ["O", 0.2297, 0.8298, 0.8038], ["Sc", 0.3817, 0.8146, 0.7782], ["Sc", 0.8296, 0.3541, 0.8753], ["Al", 0.8266, 0.8194, 0.8917], ["O", 0.9763, 0.8129, 0.9107], ["O", 0.162, 0.8235, 0.9605], ["O", 0.84, 0.9913, 0.7387], ["Al", 0.7907, 0.6143, 0.7152], ["O", 0.8178, 0.3046, 0.6932], ["O", 0.9595, 0.4846, 0.6483], ["O", 0.4924, 0.5051, 0.9608], ["O", 0.4381, 0.1795, 0.8291], ["O", 0.5243, 0.0199, 0.7972], ["Al", 0.2754, 0.4698, 0.7753], ["Al", 0.1069, 0.7529, 0.6879], ["Sc", 0.8766, 0.1738, 0.7189], ["O", 0.8348, 0.1813, 0.6481], ["O", 0.8997, 0.5194, 0.9071], ["O", 0.4906, 0.5107, 0.6499], ["O", 0.8103, 0.2511, 0.795], ["Al", 0.2432, 0.3254, 0.7126], ["O", 0.0045, 0.491, 0.9591], ["O", 0.8734, 0.6598, 0.9607], ["O", 0.1248, 0.7629, 0.8642], ["O", 0.541, 0.9963, 0.648], ["Al", 0.6589, 0.6508, 0.6625], ["O", 0.8014, 0.1717, 0.89], ["O", 0.6524, 0.4297, 0.6923], ["O", 0.1846, 0.661, 0.6995], ["O", 0.9218, 0.6244, 0.6923], ["Al", 0.2905, 0.8337, 0.883], ["Sc", 0.6806, 0.7885, 0.7349], ["O", 0.1941, 0.0403, 0.7641], ["O", 0.8773, 0.9539, 0.8655], ["O", 0.4826, 0.7845, 0.7052], ["O", 0.0278, 0.0247, 0.6493], ["O", 0.391, 0.4521, 0.7997], ["O", 0.4455, 0.3872, 0.8613], ["O", 0.0682, 0.2475, 0.6985], ["O", 0.6608, 0.7162, 0.9064], ["O", 0.662, 0.4565, 0.8008], ["Sc", 0.5135, 0.4199, 0.7698], ["O", 0.7736, 0.6029, 0.6461], ["O", 0.6201, 0.6522, 0.7703], ["O", 0.9983, 0.4413, 0.8546], ["O", 0.0766, 0.2436, 0.9046], ["O", 0.4948, 0.238, 0.7557], ["Sc", 0.941, 0.0092, 0.825], ["Sc", 0.4395, 0.1451, 0.9299], ["Sc", 0.9814, 0.9634, 0.7609], ["Sc", 0.3279, 0.0677, 0.7308], ["O", 0.5812, 0.8723, 0.757], ["O", 0.3564, 0.2086, 0.9635], ["Al", 0.8543, 0.4972, 0.9451], ["Sc", 0.1837, 0.039, 0.6694], ["Sc", 0.0146, 0.1414, 0.9423], ["O", 0.8751, 0.7644, 0.7408], ["O", 0.3507, 0.2608, 0.9131], ["O", 0.3325, 0.6892, 0.9597], ["Al", 0.4381, 0.5045, 0.8357], ["O", 0.8386, 0.131, 0.9594], ["O", 0.9156, 0.6513, 0.8158], ["O", 0.5817, 0.9571, 0.9144], ["O", 0.7117, 0.9406, 0.8173], ["O", 0.1851, 0.3957, 0.6457], ["O", 0.2809, 0.4803, 0.8526], ["Al", 0.3122, 0.6457, 0.7167], ["O", 0.2435, 0.7046, 0.9111], ["O", 0.6953, 0.357, 0.9575], ["Al", 0.1081, 0.3908, 0.8388], ["Sc", 0.6379, 0.2387, 0.8115], ["O", 0.8351, 0.6802, 0.8675], ["Al", 0.6752, 0.1534, 0.6695], ["Al", 0.0824, 0.7867, 0.8269], ["O", 0.621, 0.6358, 0.8321], ["Al", 0.5436, 0.8559, 0.6682], ["O", 0.155, 0.8421, 0.6525], ["Al", 0.0112, 0.8269, 0.9478], ["Al", 0.9709, 0.6815, 0.8873], ["Al", 0.5526, 0.9641, 0.7252], ["Al", 0.746, 0.5675, 0.8365], ["O", 0.1638, 0.9231, 0.7049], ["O", 0.3274, 0.2305, 0.6996], ["O", 0.6599, 0.3032, 0.649], ["O", 0.0347, 0.2087, 0.8482], ["O", 0.1806, 0.3289, 0.961], ["Al", 0.9297, 0.1223, 0.8821], ["O", 0.6595, 0.805, 0.6497], ["O", 0.0196, 0.9785, 0.9628], ["Sc", 0.1821, 0.5307, 0.9341], ["O", 0.4504, 0.9957, 0.9605], ["Sc", 0.7306, 0.0489, 0.7782], ["Sc", 0.5225, 0.6689, 0.934], ["Sc", 0.001, 0.3402, 0.6673], ["Al", 0.7204, 0.9838, 0.9362], ["Al", 0.3426, 0.5256, 0.661], ["O", 0.6505, 0.8375, 0.9605], ["O", 0.4473, 0.9043, 0.863], ["O", 0.6847, 0.6802, 0.6998], ["Al", 0.6044, 0.0622, 0.8832], ["O", 0.1283, 0.4153, 0.7999], ["O", 0.6523, 0.1232, 0.8456], ["Al", 0.5502, 0.9401, 0.8295], ["O", 0.3317, 0.49, 0.9187], ["O", 0.6692, 0.0122, 0.6928], ["O", 0.5273, 0.1539, 0.6967], ["O", 0.3891, 0.9297, 0.7405], ["O", 0.6865, 0.1318, 0.7416], ["Sc", 0.6668, 0.2967, 0.7281], ["Al", 0.9758, 0.291, 0.7823], ["O", 0.3171, 0.9558, 0.9116], ["O", 0.3667, 0.1796, 0.6481], ["Al", 0.5151, 0.2762, 0.8615]]}, "structure_after_r2scan": {"lattice_angstrom": [[9.567, 5.524, 0.0], [-9.567, 5.524, 0.0], [0.0, 0.0, 46.049]], "sites_fractional": [["Ga", 0.9952, 0.4997, 0.6091], ["Ga", 0.1619, 0.8321, 0.6128], ["Ga", 0.0005, 0.0024, 0.6105], ["Ga", 0.168, 0.3381, 0.6072], ["Ga", 0.3381, 0.6746, 0.6091], ["Ga", 0.3376, 0.17, 0.6086], ["Ga", 0.4992, 0.5007, 0.6077], ["Ga", 0.6669, 0.8341, 0.6089], ["Ga", 0.5007, 0.0003, 0.609], ["Ga", 0.6654, 0.3297, 0.6085], ["Ga", 0.8292, 0.6615, 0.6081], ["Ga", 0.8307, 0.1655, 0.6086], ["N", 0.1662, 0.668, 0.5972], ["N", 0.3306, 0.9973, 0.5965], ["N", 0.1699, 0.1708, 0.5954], ["N", 0.3361, 0.5058, 0.5945], ["N", 0.5027, 0.8362, 0.5945], ["N", 0.5025, 0.3367, 0.595], ["N", 0.6652, 0.6677, 0.5948], ["N", 0.8332, 0.9998, 0.5957], ["N", 0.665, 0.1655, 0.5942], ["N", 0.8301, 0.497, 0.5942], ["N", 0.997, 0.8315, 0.5964], ["N", 0.9984, 0.3339, 0.5949], ["Ga", 0.1667, 0.6675, 0.5539], ["Ga", 0.3326, 0.9988, 0.5537], ["Ga", 0.167, 0.167, 0.5531], ["Ga", 0.3339, 0.5012, 0.5525], ["Ga", 0.5007, 0.8339, 0.5527], ["Ga", 0.5006, 0.3338, 0.5527], ["Ga", 0.6667, 0.6672, 0.5526], ["Ga", 0.8336, 0.9999, 0.5532], ["Ga", 0.6664, 0.1664, 0.5526], ["Ga", 0.8328, 0.4994, 0.5525], ["Ga", 0.0001, 0.8333, 0.5538], ["Ga", 0.9994, 0.3335, 0.5528], ["N", 0.0, 0.5, 0.539], ["N", 0.1667, 0.8333, 0.539], ["N", 0.0, 0.0, 0.539], ["N", 0.1667, 0.3333, 0.539], ["N", 0.3333, 0.6667, 0.539], ["N", 0.3333, 0.1667, 0.539], ["N", 0.5, 0.5, 0.539], ["N", 0.6667, 0.8333, 0.539], ["N", 0.5, 0.0, 0.539], ["N", 0.6667, 0.3333, 0.539], ["N", 0.8333, 0.6667, 0.539], ["N", 0.8333, 0.1667, 0.539], ["Ga", 0.0, 0.5, 0.4965], ["Ga", 0.1667, 0.8333, 0.4965], ["Ga", 0.0, 0.0, 0.4965], ["Ga", 0.1667, 0.3333, 0.4965], ["Ga", 0.3333, 0.6667, 0.4965], ["Ga", 0.3333, 0.1667, 0.4965], ["Ga", 0.5, 0.5, 0.4965], ["Ga", 0.6667, 0.8333, 0.4965], ["Ga", 0.5, 0.0, 0.4965], ["Ga", 0.6667, 0.3333, 0.4965], ["Ga", 0.8333, 0.6667, 0.4965], ["Ga", 0.8333, 0.1667, 0.4965], ["N", 0.1667, 0.6667, 0.4826], ["N", 0.3333, 1.0, 0.4826], ["N", 0.1667, 0.1667, 0.4826], ["N", 0.3333, 0.5, 0.4826], ["N", 0.5, 0.8333, 0.4826], ["N", 0.5, 0.3333, 0.4826], ["N", 0.6667, 0.6667, 0.4826], ["N", 0.8333, 1.0, 0.4826], ["N", 0.6667, 0.1667, 0.4826], ["N", 0.8333, 0.5, 0.4826], ["N", 0.0, 0.8333, 0.4826], ["N", 1.0, 0.3333, 0.4826], ["Ga", 0.1667, 0.6667, 0.4401], ["Ga", 0.3333, 1.0, 0.4401], ["Ga", 0.1667, 0.1667, 0.4401], ["Ga", 0.3333, 0.5, 0.4401], ["Ga", 0.5, 0.8333, 0.4401], ["Ga", 0.5, 0.3333, 0.4401], ["Ga", 0.6667, 0.6667, 0.4401], ["Ga", 0.8333, 1.0, 0.4401], ["Ga", 0.6667, 0.1667, 0.4401], ["Ga", 0.8333, 0.5, 0.4401], ["Ga", 0.0, 0.8333, 0.4401], ["Ga", 1.0, 0.3333, 0.4401], ["N", 0.0, 0.5, 0.4262], ["N", 0.1667, 0.8333, 0.4262], ["N", 0.0, 0.0, 0.4262], ["N", 0.1667, 0.3333, 0.4262], ["N", 0.3333, 0.6667, 0.4262], ["N", 0.3333, 0.1667, 0.4262], ["N", 0.5, 0.5, 0.4262], ["N", 0.6667, 0.8333, 0.4262], ["N", 0.5, 0.0, 0.4262], ["N", 0.6667, 0.3333, 0.4262], ["N", 0.8333, 0.6667, 0.4262], ["N", 0.8333, 0.1667, 0.4262], ["Ga", 0.0, 0.5, 0.3837], ["Ga", 0.1667, 0.8333, 0.3837], ["Ga", 0.0, 0.0, 0.3837], ["Ga", 0.1667, 0.3333, 0.3837], ["Ga", 0.3333, 0.6667, 0.3837], ["Ga", 0.3333, 0.1667, 0.3837], ["Ga", 0.5, 0.5, 0.3837], ["Ga", 0.6667, 0.8333, 0.3837], ["Ga", 0.5, 0.0, 0.3837], ["Ga", 0.6667, 0.3333, 0.3837], ["Ga", 0.8333, 0.6667, 0.3837], ["Ga", 0.8333, 0.1667, 0.3837], ["N", 0.1667, 0.6667, 0.3698], ["N", 0.3333, 1.0, 0.3698], ["N", 0.1667, 0.1667, 0.3698], ["N", 0.3333, 0.5, 0.3698], ["N", 0.5, 0.8333, 0.3698], ["N", 0.5, 0.3333, 0.3698], ["N", 0.6667, 0.6667, 0.3698], ["N", 0.8333, 1.0, 0.3698], ["N", 0.6667, 0.1667, 0.3698], ["N", 0.8333, 0.5, 0.3698], ["N", 0.0, 0.8333, 0.3698], ["N", 1.0, 0.3333, 0.3698], ["H", 0.3333, 1.0, 0.3476], ["H", 0.1667, 0.1667, 0.3476], ["H", 0.3333, 0.5, 0.3476], ["H", 0.5, 0.8333, 0.3476], ["H", 0.6667, 0.6667, 0.3476], ["H", 0.6667, 0.1667, 0.3476], ["H", 0.8333, 0.5, 0.3476], ["H", 0.0, 0.8333, 0.3476], ["H", 1.0, 0.3333, 0.3476], ["Ga", 0.0018, 0.4978, 0.0002], ["Ga", 0.1679, 0.8321, 0.0012], ["Ga", 0.002, 0.9955, 0.0028], ["Ga", 0.1682, 0.3329, 0.0015], ["Ga", 0.3358, 0.6702, 0.0003], ["Ga", 0.3352, 0.1694, 0.0016], ["Ga", 0.5027, 0.5007, 0.0004], ["Ga", 0.6665, 0.835, 0.9999], ["Ga", 0.494, 0.0, 0.9988], ["Ga", 0.6678, 0.3338, 0.9975], ["Ga", 0.8344, 0.6619, 0.001], ["Ga", 0.8307, 0.1621, 0.999], ["N", 0.1671, 0.6649, 0.0142], ["N", 0.3302, 0.0005, 0.0149], ["N", 0.1663, 0.1662, 0.0151], ["N", 0.3345, 0.5023, 0.014], ["N", 0.5002, 0.8365, 0.014], ["N", 0.5057, 0.3366, 0.0144], ["N", 0.6697, 0.6684, 0.0132], ["N", 0.8346, 0.9983, 0.0142], ["N", 0.665, 0.165, 0.0122], ["N", 0.8347, 0.4964, 0.0141], ["N", 0.9999, 0.8282, 0.015], ["N", 0.9983, 0.3293, 0.0134], ["Ga", 0.1667, 0.6662, 0.0565], ["Ga", 0.3332, 0.0002, 0.0567], ["Ga", 0.167, 0.1669, 0.057], ["Ga", 0.3337, 0.5007, 0.0564], ["Ga", 0.4999, 0.8342, 0.0562], ["Ga", 0.5018, 0.3342, 0.0563], ["Ga", 0.6672, 0.6671, 0.0561], ["Ga", 0.8331, 0.9999, 0.0564], ["Ga", 0.6662, 0.1667, 0.0553], ["Ga", 0.833, 0.4988, 0.0562], ["Ga", 0.0001, 0.8323, 0.057], ["Ga", 0.9993, 0.3325, 0.0561], ["N", 0.0, 0.5, 0.0703], ["N", 0.1667, 0.8333, 0.0703], ["N", 0.0, 0.0, 0.0703], ["N", 0.1667, 0.3333, 0.0703], ["N", 0.3333, 0.6667, 0.0703], ["N", 0.3333, 0.1667, 0.0703], ["N", 0.5, 0.5, 0.0703], ["N", 0.6667, 0.8333, 0.0703], ["N", 0.5, 0.0, 0.0703], ["N", 0.6667, 0.3333, 0.0703], ["N", 0.8333, 0.6667, 0.0703], ["N", 0.8333, 0.1667, 0.0703], ["Ga", 0.0, 0.5, 0.1128], ["Ga", 0.1667, 0.8333, 0.1128], ["Ga", 0.0, 0.0, 0.1128], ["Ga", 0.1667, 0.3333, 0.1128], ["Ga", 0.3333, 0.6667, 0.1128], ["Ga", 0.3333, 0.1667, 0.1128], ["Ga", 0.5, 0.5, 0.1128], ["Ga", 0.6667, 0.8333, 0.1128], ["Ga", 0.5, 0.0, 0.1128], ["Ga", 0.6667, 0.3333, 0.1128], ["Ga", 0.8333, 0.6667, 0.1128], ["Ga", 0.8333, 0.1667, 0.1128], ["N", 0.1667, 0.6667, 0.1267], ["N", 0.3333, 1.0, 0.1267], ["N", 0.1667, 0.1667, 0.1267], ["N", 0.3333, 0.5, 0.1267], ["N", 0.5, 0.8333, 0.1267], ["N", 0.5, 0.3333, 0.1267], ["N", 0.6667, 0.6667, 0.1267], ["N", 0.8333, 1.0, 0.1267], ["N", 0.6667, 0.1667, 0.1267], ["N", 0.8333, 0.5, 0.1267], ["N", 0.0, 0.8333, 0.1267], ["N", 1.0, 0.3333, 0.1267], ["Ga", 0.1667, 0.6667, 0.1692], ["Ga", 0.3333, 1.0, 0.1692], ["Ga", 0.1667, 0.1667, 0.1692], ["Ga", 0.3333, 0.5, 0.1692], ["Ga", 0.5, 0.8333, 0.1692], ["Ga", 0.5, 0.3333, 0.1692], ["Ga", 0.6667, 0.6667, 0.1692], ["Ga", 0.8333, 1.0, 0.1692], ["Ga", 0.6667, 0.1667, 0.1692], ["Ga", 0.8333, 0.5, 0.1692], ["Ga", 0.0, 0.8333, 0.1692], ["Ga", 1.0, 0.3333, 0.1692], ["N", 0.0, 0.5, 0.1831], ["N", 0.1667, 0.8333, 0.1831], ["N", 0.0, 0.0, 0.1831], ["N", 0.1667, 0.3333, 0.1831], ["N", 0.3333, 0.6667, 0.1831], ["N", 0.3333, 0.1667, 0.1831], ["N", 0.5, 0.5, 0.1831], ["N", 0.6667, 0.8333, 0.1831], ["N", 0.5, 0.0, 0.1831], ["N", 0.6667, 0.3333, 0.1831], ["N", 0.8333, 0.6667, 0.1831], ["N", 0.8333, 0.1667, 0.1831], ["Ga", 0.0, 0.5, 0.2256], ["Ga", 0.1667, 0.8333, 0.2256], ["Ga", 0.0, 0.0, 0.2256], ["Ga", 0.1667, 0.3333, 0.2256], ["Ga", 0.3333, 0.6667, 0.2256], ["Ga", 0.3333, 0.1667, 0.2256], ["Ga", 0.5, 0.5, 0.2256], ["Ga", 0.6667, 0.8333, 0.2256], ["Ga", 0.5, 0.0, 0.2256], ["Ga", 0.6667, 0.3333, 0.2256], ["Ga", 0.8333, 0.6667, 0.2256], ["Ga", 0.8333, 0.1667, 0.2256], ["N", 0.1667, 0.6667, 0.2395], ["N", 0.3333, 1.0, 0.2395], ["N", 0.1667, 0.1667, 0.2395], ["N", 0.3333, 0.5, 0.2395], ["N", 0.5, 0.8333, 0.2395], ["N", 0.5, 0.3333, 0.2395], ["N", 0.6667, 0.6667, 0.2395], ["N", 0.8333, 1.0, 0.2395], ["N", 0.6667, 0.1667, 0.2395], ["N", 0.8333, 0.5, 0.2395], ["N", 0.0, 0.8333, 0.2395], ["N", 1.0, 0.3333, 0.2395], ["H", 0.3333, 1.0, 0.2617], ["H", 0.1667, 0.1667, 0.2617], ["H", 0.3333, 0.5, 0.2617], ["H", 0.5, 0.8333, 0.2617], ["H", 0.6667, 0.6667, 0.2617], ["H", 0.6667, 0.1667, 0.2617], ["H", 0.8333, 0.5, 0.2617], ["H", 0.0, 0.8333, 0.2617], ["H", 1.0, 0.3333, 0.2617], ["Al", 0.8031, 0.4725, 0.668], ["Sc", 0.2761, 0.0357, 0.8028], ["Al", 0.3152, 0.8441, 0.941], ["O", 0.2894, 0.3658, 0.749], ["O", 0.3123, 0.5017, 0.6985], ["O", 0.9494, 0.1182, 0.7872], ["O", 0.4617, 0.7573, 0.8112], ["O", 0.9736, 0.3178, 0.7464], ["O", 0.2966, 0.6219, 0.7555], ["O", 0.6868, 0.391, 0.8513], ["O", 0.8577, 0.9874, 0.9167], ["O", 0.3801, 0.695, 0.6493], ["O", 0.0916, 0.9563, 0.824], ["Al", 0.3437, 0.3543, 0.9448], ["Al", 0.4882, 0.2752, 0.6763], ["Al", 0.629, 0.758, 0.8039], ["Sc", 0.7989, 0.6389, 0.7782], ["O", 0.8336, 0.8376, 0.7934], ["O", 0.7224, 0.4926, 0.7452], ["O", 0.55, 0.1953, 0.8918], ["Sc", 0.2685, 0.3482, 0.8857], ["O", 0.2214, 0.8297, 0.8042], ["Sc", 0.3739, 0.8147, 0.7782], ["Sc", 0.8167, 0.3452, 0.8754], ["Al", 0.8189, 0.8152, 0.8917], ["O", 0.9692, 0.8089, 0.9106], ["O", 0.159, 0.8231, 0.9603], ["O", 0.8333, 0.9898, 0.7386], ["Al", 0.7815, 0.6118, 0.7153], ["O", 0.8119, 0.305, 0.6931], ["O", 0.9544, 0.4853, 0.6483], ["O", 0.4869, 0.5069, 0.9607], ["O", 0.4283, 0.1745, 0.8302], ["O", 0.5179, 0.02, 0.7975], ["Al", 0.2649, 0.4685, 0.7752], ["Al", 0.0993, 0.7531, 0.6879], ["Sc", 0.8689, 0.1715, 0.7188], ["O", 0.8297, 0.1823, 0.6481], ["O", 0.8924, 0.5156, 0.9073], ["O", 0.4856, 0.5112, 0.6498], ["O", 0.8012, 0.2506, 0.7951], ["Al", 0.236, 0.3256, 0.7126], ["O", 0.0012, 0.4911, 0.9594], ["O", 0.8709, 0.6588, 0.9608], ["O", 0.1157, 0.7611, 0.8643], ["O", 0.5367, 0.9965, 0.648], ["Al", 0.6542, 0.6507, 0.6626], ["O", 0.7936, 0.1662, 0.8915], ["O", 0.6463, 0.4299, 0.6923], ["O", 0.1768, 0.6604, 0.6994], ["O", 0.9145, 0.624, 0.6926], ["Al", 0.2819, 0.8323, 0.8828], ["Sc", 0.6741, 0.7874, 0.735], ["O", 0.1855, 0.0389, 0.7645], ["O", 0.8696, 0.9502, 0.8657], ["O", 0.4744, 0.7849, 0.7051], ["O", 0.0236, 0.0253, 0.6489], ["O", 0.3804, 0.4513, 0.7996], ["O", 0.439, 0.388, 0.8607], ["O", 0.0619, 0.2478, 0.6984], ["O", 0.6521, 0.714, 0.9059], ["O", 0.6515, 0.4527, 0.8009], ["Sc", 0.5032, 0.4189, 0.7699], ["O", 0.7691, 0.6032, 0.6461], ["O", 0.6096, 0.649, 0.77], ["O", 0.9884, 0.4388, 0.8556], ["O", 0.0728, 0.2344, 0.904], ["O", 0.4856, 0.2379, 0.7552], ["Sc", 0.9289, 0.0062, 0.8248], ["Sc", 0.4343, 0.1457, 0.9298], ["Sc", 0.9723, 0.9606, 0.7612], ["Sc", 0.3194, 0.067, 0.7312], ["O", 0.574, 0.8716, 0.7569], ["O", 0.3504, 0.2095, 0.9632], ["Al", 0.8505, 0.4961, 0.9452], ["Sc", 0.1779, 0.04, 0.6698], ["Sc", 0.0096, 0.1383, 0.9419], ["O", 0.8651, 0.7618, 0.741], ["O", 0.3532, 0.2664, 0.9127], ["O", 0.3294, 0.6902, 0.9596], ["Al", 0.4297, 0.5055, 0.8354], ["O", 0.834, 0.1304, 0.9592], ["O", 0.9056, 0.6496, 0.8159], ["O", 0.5721, 0.9491, 0.9146], ["O", 0.7037, 0.9401, 0.8175], ["O", 0.1801, 0.3971, 0.6457], ["O", 0.2705, 0.4766, 0.8526], ["Al", 0.3046, 0.6457, 0.7166], ["O", 0.2379, 0.7046, 0.9111], ["O", 0.6924, 0.3558, 0.9578], ["Al", 0.097, 0.3886, 0.8389], ["Sc", 0.6295, 0.2372, 0.8122], ["O", 0.8247, 0.6746, 0.8679], ["Al", 0.6689, 0.154, 0.6695], ["Al", 0.0726, 0.7842, 0.8269], ["O", 0.6131, 0.6347, 0.8318], ["Al", 0.5392, 0.8566, 0.6683], ["O", 0.1493, 0.8422, 0.6526], ["Al", 0.0074, 0.8252, 0.9475], ["Al", 0.9615, 0.6761, 0.8871], ["Al", 0.5453, 0.9632, 0.7252], ["Al", 0.7356, 0.5642, 0.8365], ["O", 0.1552, 0.9223, 0.7051], ["O", 0.3204, 0.2306, 0.6997], ["O", 0.6552, 0.3035, 0.649], ["O", 0.0195, 0.2057, 0.8479], ["O", 0.1752, 0.3284, 0.9607], ["Al", 0.9218, 0.118, 0.882], ["O", 0.6552, 0.8051, 0.6498], ["O", 0.0158, 0.9766, 0.9626], ["Sc", 0.1777, 0.532, 0.9344], ["O", 0.447, 0.9968, 0.9604], ["Sc", 0.7215, 0.0485, 0.7783], ["Sc", 0.5151, 0.6716, 0.9334], ["Sc", 0.9952, 0.3413, 0.6675], ["Al", 0.7152, 0.9832, 0.936], ["Al", 0.3375, 0.5261, 0.661], ["O", 0.6465, 0.8374, 0.9604], ["O", 0.4399, 0.9025, 0.8632], ["O", 0.6761, 0.6781, 0.6999], ["Al", 0.5958, 0.0571, 0.8836], ["O", 0.1182, 0.4135, 0.8001], ["O", 0.6477, 0.1218, 0.8464], ["Al", 0.543, 0.9389, 0.8297], ["O", 0.3246, 0.4898, 0.9186], ["O", 0.6625, 0.0127, 0.6929], ["O", 0.5212, 0.1544, 0.6963], ["O", 0.3826, 0.9301, 0.7407], ["O", 0.6782, 0.1308, 0.7416], ["Sc", 0.6582, 0.2957, 0.7282], ["Al", 0.9663, 0.2885, 0.7825], ["O", 0.3114, 0.9561, 0.9113], ["O", 0.3607, 0.1807, 0.6482], ["Al", 0.5066, 0.2753, 0.8621]]}, "definitions": "The barrier for holes is the channel's valence edge less the insulator's, and that for electrons is the insulator's conduction edge less the channel's. By our own rule, the glass's valence edge passes over one filled level for every 20 anions, which in oxides usually puts it 0.2 to 0.7 eV under the highest, and with nitrogen can put it further. Its conduction edge passes over up to as many empty levels that are spread over fewer than ten atoms.", "run_times": ["r²SCAN and HSE06 on the channel's crystal (4 atoms): 11 s on 16 vCPUs (Intel Xeon).", "melt, quench and vibrations of the glass with PET-MAD, 6 runs (120 atoms): 1,468 to 2,858 s each on 4 vCPUs (AMD EPYC, Intel Xeon).", "r²SCAN relaxation of the glass in the DFT code, 6 runs (120 atoms): 139 to 681 s each on 16 vCPUs (AMD EPYC).", "levels of the glass in the DFT code, once with HSE06 and twice with dielectric-dependent PBE0, 6 runs (120 atoms): 236 to 462 s each on 16 vCPUs (AMD EPYC, Intel Xeon).", "melt and quench of the insulator on the channel with PET-MAD, 10 runs (302 atoms): 946 to 1,698 s each on 16 vCPUs (AMD EPYC, Intel Xeon).", "r²SCAN relaxation of the stack in the DFT code, 10 runs (392 atoms): 336 to 787 s each on 16 vCPUs (AMD EPYC, Intel Xeon)."]}